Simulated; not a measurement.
{"formula": "CaScFe2Si2C", "space_group": "Cm", "property": "plasma frequency and Fermi velocity", "method": {"name": "r²SCAN", "program": "The DFT code and BoltzTraP2 26.3.1", "known_error": "In our tests on 28 metals, its plasma frequencies missed the measured ones by 13% in the median and were mostly too high, most of all in the magnets Fe and FeSn, at 1.7 and 2.6 times the measured."}, "notes": ["BoltzTraP2 interpolated the bands from 580 irreducible k-points. The sums over the Fermi surface are at 300 K, without spin–orbit coupling. The plasma frequency is Drude's, unscreened. All electrons are taken to have one mean free path λ, which isn't calculated. Correlations that make electrons heavier are left out.", "These are the figures of the magnetic order that is given, and can change much with that order.", "The remaining notes are on the crystal's structure and ground state.", "r²SCAN puts the magnetic metals Cr, Fe and Co too low in energy beside many of their compounds, so one that has been made can seem unstable, most of all where that element is among its competing phases.", "r²SCAN can give a metal moments that are too large, or that the real one lacks, and can choose the wrong order."], "values": {"plasma_frequency_eV": 2.34, "rms_fermi_velocity_1e5_m_per_s": 2.95, "resistivity_times_mean_free_path_1e-16_ohm_m2": 30.3, "lowest_plasma_frequency_eV": 1.36, "highest_plasma_frequency_eV": 3.05, "resistivity_times_mean_free_path_along_best_axis_1e-16_ohm_m2": 18.7, "resistivity_times_mean_free_path_along_worst_axis_1e-16_ohm_m2": 72.3, "spin_polarisation_of_current_percent": -16}, "structure": {"cell": {"a": 10.347, "b": 3.887, "c": 6.688, "beta": 129.5}, "sites": [["Ca", "2a", 0, 0, 0], ["Sc", "2a", 0.1194, 0, 0.6628], ["Fe", "2a", 0.3663, 0, 0.5278], ["Fe", "2a", 0.7697, 0, 0.1415], ["Si", "2a", 0.4093, 0, 0.2362], ["Si", "2a", 0.7219, 0, 0.4367], ["C", "2a", 0.5731, 0, 0.8268]], "relaxed_in": "r²SCAN", "starting_structure": "a calculated one from the Open Quantum Materials Database"}, "ground_state": {"method": "r²SCAN", "program": "dft", "energy_above_hull_meV_per_atom": 61, "magnetic_order": "ferrimagnetic", "kind_of_order_is_decided_in_this_method": false}, "notes_on_the_results": {"notes": ["The plasma frequency is 3.05 eV along b, 2.30 normal to the bc plane and 1.36 along c, with a root mean square of 2.34.", "The resistivity times λ is 18.7 × 10⁻¹⁶ Ω m² along b, 31.5 normal to the bc plane and 72.3 along c, with a harmonic mean of 30.3.", "The mean plasma frequency is 1.52 eV for the majority spin and 1.78 eV for the minority spin, which add in squares. In these sums the two spins have 0.25 and 0.10 states per eV and atom, with root-mean-square velocities of 2.27 and 4.18 × 10⁵ m/s. With one relaxation time, the current's spin polarisation is 16%, in favour of the minority spin."]}, "run_times": {"this_property": ["r²SCAN single point with band energies, 3 runs (7 atoms, 980 k-points, spin-polarised): from 29 s (bands at 202 k-points) to 60 s (bands at 580 k-points) on 16 vCPUs (AMD EPYC), summing to 2.2 min.", "BoltzTraP2, band interpolation and Boltzmann transport, 2 runs (7 atoms, 8 bands): 4 s (202 irreducible k-points) and 5 s (580 irreducible k-points) on 4 vCPUs (AMD EPYC).", "Together these used 37 vCPU-minutes."]}}